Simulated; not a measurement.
{"formula": "CsNpPuCl6", "space_group": "C2/c", "property": "band gap", "method": {"name": "HSE06, without phonons or spin–orbit coupling", "program": "dft", "known_error": "We have no test on such magnets, and in our tests on four magnetic dioxides of actinides HSE06 missed the measured gap by 0.3 eV on average."}, "notes": ["Whether the gap is direct is judged in the zone of the magnetic cell, which is twice as large as the crystal's primitive cell and folds its bands.", "Spin–orbit coupling, which is left out, splits a partly filled f shell, and may change this gap markedly.", "The remaining notes are on the crystal's structure and ground state.", "A partly filled 5f shell has several states in r²SCAN, and a calculation can end in one that is up to 0.1 eV per atom above the lowest, with another gap and another ranking of the magnetic orders. An order of the 5f electrons can distort a crystal far more here than it really does: in our tests it strained a cubic one by 3.5%.", "The ground state's moments on neptunium and plutonium are the spins alone, without the orbital moments that spin–orbit coupling brings. The real moments on neptunium and plutonium, and their order, may be quite different, or they may vanish.", "r²SCAN puts the filled 5f levels of neptunium and plutonium too high and the empty ones too low, so the real gap may be much wider than r²SCAN's, as it was by 1.5 to 2 eV in our tests of three dioxides.", "r²SCAN+rVV10 can choose the wrong magnetic order, or give one to a crystal that really has none."], "caution": "The crystal's structure or ground state is in some doubt; see the notes after the results.", "values": {"band_gap_eV": 1.39, "gap_type": "indirect", "least_direct_gap_eV": 1.43, "band_gap_with_spin_orbit_eV": null}, "structure": {"cell": {"a": 7.551, "b": 12.414, "c": 14.149, "beta": 90.01}, "sites": [["Cs", "4a", 0, 0, 0], ["Np", "4e", 0, 0.3351, 0.25], ["Pu", "4e", 0, 0.669, 0.25], ["Cl", "8f", 0.1339, 0.4987, 0.141], ["Cl", "8f", 0.1973, 0.1949, 0.1365], ["Cl", "8f", 0.2071, 0.1932, 0.6347]], "relaxed_in": "r²SCAN+rVV10", "starting_structure": "a calculated one from the Alexandria database"}, "ground_state": {"method": "r²SCAN+rVV10", "program": "dft", "energy_above_hull_meV_per_atom": 93, "band_gap_eV": 0.42, "band_gap_with_spin_orbit_eV": 0.38, "magnetic_order": "antiferromagnetic"}, "notes_on_the_results": {"notes": ["HSE06 with spin–orbit coupling isn't set up here for magnets. The change that the coupling makes in r²SCAN+rVV10 would leave a gap of 1.35 eV, but what it does to this partly filled shell there needn't hold in HSE06.", "The remaining notes are on the crystal's structure and ground state.", "The crystal's relaxation began in space group P-31c with 18 atoms in the primitive cell, and didn't keep that symmetry.", "The ground state's band edges weren't searched for again with spin–orbit coupling, so its gap with that may be too wide."]}, "run_times": {"this_property": ["HSE06 single point with band energies, with its SCF unconverged, 2 runs (36 atoms, 4 k-points, bands at 6 k-points, spin-polarised): 3.0 to 6.1 min each on 32 vCPUs (Intel Xeon).", "PBEsol+U single point, 2 runs (36 atoms, 2 k-points, spin-polarised): 95 s to 15 min each on 4 vCPUs (Intel Xeon).", "PBEsol+U search for the lowest filling of the orbitals (36 atoms, 2 k-points, spin-polarised, light settings): 10 min on 4 vCPUs (Intel Xeon).", "HSE06 single point with band energies (36 atoms, 4 k-points, bands at 6 k-points, spin-polarised): 53 min on 32 vCPUs (Intel Xeon).", "Together these used 35 vCPU-hours."]}}